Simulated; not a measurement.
{"formula": "Ag2CrO4", "space_group": "I-42m", "property": "orbital make-up of the electronic states", "method": {"name": "r²SCAN, with Löwdin's projections of the states", "program": "our DFT code", "known_error": "In our tests on 61 crystals, our DFT code and VASP agreed within 0.05 eV on a centre and 1 point on a share nine times in ten, but another choice of orbitals often changes a share by 10 to 60% of itself, and typically moves a centre by 0.1 eV, or by 0.3 for an early metal's d and 0.7 for a metal's p."}, "notes": ["Our DFT code projects the states on free atoms' orbitals, made orthogonal by Löwdin's method, and our own script averages over energy, so counts and shares are approximate.", "A shell's centre is the mean energy of the middle 80% of its filled states, over all its element's atoms, and its marks are the means around their 10% and 90% points. Its count includes its share of the bonds, so a formally empty shell has one too.", "What a shell has below the lowest energy that is counted, as in the 2s bands of N, O and F, is left out, so its count can be short.", "Energies are from the valence-band top, and states are counted down to −12 eV. A shell may have gaps between its marks, so its centre is a mean and needn't be a level. Weight in a distant band can pull a mark far out, and the centre too.", "The shares of the highest filled and the lowest empty state are means over any states that are degenerate with them. Those within 0.3 eV can differ, since a flatter band nearby can outweigh that state.", "The rest of the states lies in shells that aren't named, such as most elements' outer s, or in no orbital, as between the atoms. Most metals' empty p shells aren't projected on, so their neighbours' counts and shares take in part of that weight.", "The remaining notes are on the crystal's structure and ground state.", "The gap in r²SCAN is typically 20 to 30% too narrow, by our tests."], "values": {"filled_shells": {"Ag 4d": {"electrons_per_atom": 9.8, "centre_eV": -1.77, "lower_mark_eV": -4.0, "upper_mark_eV": -0.6}, "Cr 3d": {"electrons_per_atom": 4.0, "centre_eV": -4.65, "lower_mark_eV": -5.4, "upper_mark_eV": -1.4}, "O 2p": {"electrons_per_atom": 4.8, "centre_eV": -3.6, "lower_mark_eV": -5.3, "upper_mark_eV": -0.8}}, "shares_within_0.3_eV_of_the_valence_band_top_percent": {"Ag 4d": 51, "O 2p": 46, "Cr 3d": 2, "the rest": 2}, "shares_within_0.3_eV_of_the_conduction_band_bottom_percent": {"Cr 3d": 55, "O 2p": 22, "Ag 4d": 2, "the rest": 20}, "shares_of_the_highest_filled_state_percent": {"Ag 4d": 54, "O 2p": 45, "the rest": 1}, "shares_of_the_lowest_empty_state_percent": {"Cr 3d": 60, "O 2p": 16, "the rest": 23}}, "structure": {"cell": {"a": 5.496, "c": 7.939}, "sites": [["Ag", "4d", 0, 0.5, 0.25], ["Cr", "2a", 0, 0, 0], ["O", "8i", 0.1751, 0.1751, 0.119]], "relaxed_in": "r²SCAN", "starting_structure": "a calculated one from the Alexandria database"}, "ground_state": {"method": "r²SCAN", "program": "our DFT code", "energy_above_hull_meV_per_atom": 52, "magnetic_order": "none"}, "notes_on_the_results": {"notes": ["The remaining notes are on the crystal's structure and ground state.", "The crystal lies 52 meV per atom above another structure of this formula, one built by analogy with a form of Ag₂MoO₄, in space group Fd-3m.", "Another structure of this formula, a measured one (COD 1509782) in space group Pnma, lies 50 meV per atom below the crystal."]}, "run_times": {"this_property": ["Our DFT code, r²SCAN single point with density of states (7 atoms, 7×7×7 k-mesh, 14×14×14 k-mesh for the density of states): 14 s on 16 vCPUs (AMD EPYC)."]}}